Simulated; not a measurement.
{"formula": "Mo6Fe3NiN2", "space_group": "P2_1", "property": "plasma frequency and Fermi velocity", "method": {"name": "r²SCAN", "program": "The DFT code and BoltzTraP2 26.3.1", "known_error": "In our tests on 28 metals, its plasma frequencies missed the measured ones by 13% in the median and were mostly too high, most of all in the magnets Fe and FeSn, at 1.7 and 2.6 times the measured."}, "notes": ["BoltzTraP2 interpolated the bands from 3940 irreducible k-points. The sums over the Fermi surface are at 300 K, without spin–orbit coupling. The plasma frequency is Drude's, unscreened. All electrons are taken to have one mean free path λ, which isn't calculated. Correlations that make electrons heavier are left out.", "These are the figures of the magnetic order that is given, and can change much with that order.", "The remaining notes are on the crystal's structure and ground state.", "r²SCAN can give a metal moments that are too large, or that the real one lacks, and can choose the wrong order."], "values": {"plasma_frequency_eV": 1.36, "rms_fermi_velocity_1e5_m_per_s": 1.31, "resistivity_times_mean_free_path_1e-16_ohm_m2": 39.7, "lowest_plasma_frequency_eV": 1.35, "highest_plasma_frequency_eV": 1.37, "resistivity_times_mean_free_path_along_best_axis_1e-16_ohm_m2": 38.4, "resistivity_times_mean_free_path_along_worst_axis_1e-16_ohm_m2": 41.7, "spin_polarisation_of_current_percent": 25}, "structure": {"cell": {"a": 6.684, "b": 6.667, "c": 6.701, "beta": 90.74}, "sites": [["Mo", "2a", 0.0468, 0, 0.0462], ["Mo", "2a", 0.1264, 0.3262, 0.2998], ["Mo", "2a", 0.202, 0.5799, 0.6234], ["Mo", "2a", 0.2936, 0.6745, 0.1257], ["Mo", "2a", 0.3784, 0.9188, 0.7949], ["Mo", "2a", 0.4553, 0.2522, 0.5475], ["Fe", "2a", 0.0718, 0.198, 0.6791], ["Fe", "2a", 0.3201, 0.3044, 0.9311], ["Fe", "2a", 0.4289, 0.0531, 0.1818], ["Ni", "2a", 0.1831, 0.9442, 0.4337], ["N", "2a", 0.125, 0.7513, 0.8717], ["N", "2a", 0.3744, 0.5025, 0.3758]], "relaxed_in": "r²SCAN", "starting_structure": "a calculated one from the Materials Project"}, "ground_state": {"method": "r²SCAN", "program": "dft", "energy_above_hull_meV_per_atom": 39, "magnetic_order": "ferromagnetic"}, "notes_on_the_results": {"notes": ["The plasma frequency is 1.37 eV along b, 1.36 at 22° from [10−1] and 1.35 at 21° from [101], with a root mean square of 1.36.", "The resistivity times λ is 38.4 × 10⁻¹⁶ Ω m² along b, 39.3 at 19° from [101] and 41.7 at 19° from [10−1], with a harmonic mean of 39.7.", "The mean plasma frequency is 1.08 eV for the majority spin and 0.83 eV for the minority spin, which add in squares. In these sums the two spins have 0.16 and 0.36 states per eV and atom, with root-mean-square velocities of 1.88 and 0.96 × 10⁵ m/s. With one relaxation time, the current's spin polarisation is 25%, in favour of the majority spin."]}, "run_times": {"this_property": ["r²SCAN single point with band energies, 33 runs (24 atoms, 288 k-points, spin-polarised): from 76 s to 7.5 min (both of those: bands at 160 k-points) on 16 vCPUs, summing to 3.1 h.", "BoltzTraP2, band interpolation and Boltzmann transport, 4 runs (24 atoms, 22 bands): from 4 s (78 irreducible k-points) to 13 s (1,469 irreducible k-points) on 4 vCPUs (Intel Xeon), summing to 26 s.", "BoltzTraP2, band interpolation and Boltzmann transport (24 atoms, 22 bands, 3,940 irreducible k-points): 68 s on 32 vCPUs (AMD EPYC).", "Together these used 51 vCPU-hours."]}}